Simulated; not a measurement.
{"formula": "ZnIn2Se4", "space_group": "P3m1", "property": "spin–orbit splittings at the band edges", "method": {"name": "r²SCAN with spin–orbit coupling", "program": "dft", "known_error": "In our tests on 11 semiconductors with no atom heavier than tellurium, r²SCAN's split-off energies were typically 5% under the measured ones (in Carrier and Wei, arXiv:cond-mat/0403409), while its gaps are usually too narrow, and its spin splittings have had only one test against measurement (Sakano et al., arXiv:1205.3005)."}, "notes": ["The bands, and so the gap, were made self-consistent with spin–orbit coupling, with no atom moved.", "Coordinates of k are in the reciprocal axes of the conventional cell."], "caution": "Some of these results are doubtful; see the notes after them.", "structure": {"cell": {"a": 4.036, "c": 12.936}, "sites": [["Zn", "1a", 0, 0, 0], ["In", "1b", "1/3", "2/3", 0.3705], ["In", "1c", "2/3", "1/3", 0.6919], ["Se", "1a", 0, 0, 0.2797], ["Se", "1a", 0, 0, 0.7966], ["Se", "1b", "1/3", "2/3", 0.0487], ["Se", "1b", "1/3", "2/3", 0.5685]], "relaxed_in": "r²SCAN+rVV10", "starting_structure": "a calculated one from the Alexandria database"}, "values": {"r²SCAN_gap_without_the_coupling_eV": 0.32, "r²SCAN_gap_with_the_coupling_eV": 0.21, "valence_top_at": "near k = (0, 0, 0.47)", "conduction_bottom_at": "Γ", "valence_spin_splitting_meV": 0, "valence_spin_splitting_coefficient_α_eV_Å": "under 0.05", "conduction_spin_splitting_meV": 0, "conduction_spin_splitting_coefficient_α_eV_Å": "under 0.05"}, "measured": ["Measured on ZnIn2Se4 (phase not stated): band gap 1.82 eV (single crystal, photoelectric measurements).", "Measured on ZnIn2Se4 (defect chalcopyrite, I-4): band gap 1.82 eV (photoelectric).", "Measured on ZnIn2Se4 (phase not stated): band gap 1.82 eV (one of three discrepant reported values)."], "ground_state": {"method": "r²SCAN+rVV10", "program": "dft", "energy_above_hull_meV_per_atom": 64, "magnetic_order": "none"}, "notes_on_the_results": {"notes": ["In so narrow a gap the coupling may have inverted the bands, which this calculation doesn't check.", "Without the coupling, neither edge is a threefold level that lies clear of the other bands, so no split-off energy is given.", "Spins at the valence edge: the band's two branches lie within 1 meV of each other. Near A they have no splitting that is linear in k, or one with a coefficient under 0.05 eV Å.", "Spins at the conduction edge: the band's two branches lie within 1 meV of each other. Near Γ they have no splitting that is linear in k, or one with a coefficient under 0.05 eV Å. The fit gives about 0.026, which is too small to be resolved here.", "The remaining notes are on the crystal's structure and ground state.", "The crystal lies 64 meV per atom above another structure of this formula, a measured one (COD 1537376) in space group I-4.", "In r²SCAN+rVV10, a gap as narrow as this crystal's is often half the real one, or less."]}, "run_times": {"this_property": ["r²SCAN single point, 2 runs (7 atoms): 11 s (72 k-points) and 16 s (225 k-points) on 4 vCPUs (Intel Xeon).", "r²SCAN single point with band energies, 2 runs (7 atoms, 144 k-points): 11 s (bands at 17 k-points) and 33 s (bands at 122 k-points) on 4 vCPUs (Intel Xeon).", "r²SCAN+SOC single point with band energies (7 atoms, 144 k-points, with a search for the band edges over many further k-points): 27 s on 16 vCPUs (Intel Xeon).", "Together these used 12 vCPU-minutes."]}}